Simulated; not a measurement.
{"formula": "InAlF6", "space_group": "P-31c", "property": "large polarons", "method": {"name": "r²SCAN, by Fröhlich's model and Feynman's solution of it, from the band masses, the Born charges and the vibrations at Γ", "program": "dft", "known_error": "In our tests on six simple semiconductors and halides, the electrons' coupling lay within 20% of the value that follows from measurements in five (listed by Devreese, arXiv:cond-mat/0004497) and was half of it in CuCl (whose measured phonon we took from memory), and holes, edges of d or f bands and compounds of Pb, Bi or Po weren't tested."}, "notes": ["Spin–orbit coupling is left out. Where an edge is made of the levels of In, other than s levels, it can change that carrier's mass severalfold, and the other values change with the mass.", "Masses are in electron masses, at the polar phonons' energy from each band edge, and α is the Fröhlich coupling. The model leaves out short-range forces, which can trap a carrier whatever its α.", "Here k is in the reciprocal vectors of the cell that is given.", "The remaining notes are on the crystal's structure and ground state.", "The gap of a halide in r²SCAN is typically 25 to 35% too narrow, by our tests."], "caution": "The crystal's structure or ground state is in some doubt; see the notes after the results.", "values": {"electron_frohlich_coupling": 3.48, "electron_polaron_binding_meV": 214, "electron_polaron_mass_m_e": 1.3, "hole_frohlich_coupling": 9.32, "hole_polaron_binding_meV": null, "hole_polaron_mass_m_e": null, "mean_longitudinal_polar_phonon_meV": 58}, "structure": {"cell": {"a": 4.924, "c": 9.149}, "sites": [["In", "2c", "1/3", "2/3", 0.25], ["Al", "2b", 0, 0, 0], ["F", "12i", 0.0169, 0.3074, 0.1147]], "relaxed_in": "r²SCAN", "starting_structure": "a calculated one from the Alexandria database"}, "ground_state": {"method": "r²SCAN", "program": "dft", "energy_above_hull_meV_per_atom": 10, "magnetic_order": "none"}, "notes_on_the_results": {"notes": ["ε∞ is 2.15 and ε₀ is 5.56, and 1/ε∞ − 1/ε₀, as a mean over directions, is 0.285. The longitudinal polar modes that screen most lie between 28 and 89 meV. One mean stands for them only roughly.", "Electrons, at Γ: the conductivity mass is 0.60, and α uses ⟨√m⟩² = 0.60. Summed over the polar modes, α is 3.48, and with a mean phonon of 58 meV the length √(ħ/2mω) is 10.4 Å. The polaron is bound by 214 meV, and its mass is 1.3.", "Holes, at a point near k = (0.67, −0.33, 0.09): the conductivity mass is 5.5, and α uses ⟨√m⟩² = 4.3. Summed over the polar modes, α is 9.32, and with a mean phonon of 58 meV the length √(ħ/2mω) is 3.9 Å. The polaron is bound by 707 meV, and its mass is 490. The polaron's binding and mass count as no value, since so strongly coupled a carrier may well trap itself and hop, which a large polaron's model doesn't describe. At 0.43 Å⁻¹ from this edge the band is still within 0.05 eV of it, where even the heaviest fitted mass would put it 0.16 eV away. So the band is flatter along that way than the model takes it to be, or has another valley there, and these carriers' values are rough.", "The remaining notes are on the crystal's structure and ground state.", "Another structure of this formula, one from Alexandria in space group R-3, lies 10 meV per atom below the crystal."]}, "run_times": {"this_property": ["r²SCAN DFPT Γ-point phonons, permittivity and Born charges with their ground state (16 atoms, 75 k-points, further k-points of its own for the field's response): 43 s on 16 vCPUs (Intel Xeon).", "r²SCAN single point with band energies, 2 runs (16 atoms, 75 k-points): 7 s (bands at 1 k-point) and 18 s (bands at 56 k-points) on 4 vCPUs (Intel Xeon).", "r²SCAN single point with band energies (16 atoms, 75 k-points, bands at 71 k-points): 9 s on 16 vCPUs (Intel Xeon).", "Together these used 16 vCPU-minutes."]}}